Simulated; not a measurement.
{"what": "Decomposition of RuO4 in the gas", "formula": "RuO4", "about": "The first step by which one uncharged molecule falls into two, in the gas, which competes with atomic layer deposition. Routes of several steps, chains of radicals, reactions between molecules and those on surfaces weren't searched, and any of them can be far faster. The molecule is a precursor, a co-reactant or a possible by-product of a cycle that deposits a conductor, and may never have been made. Formulas show which atoms are joined, and no multiple bonds.", "method": {"program": "The DFT code, in Gaussian basis sets, with all electrons and scalar relativity (X2C), but for the values that are marked as in plane waves.", "search": "The learned potential OrbMol-v2 searched each species' shapes, conformers and spins. It also ranked the breaking of every bond outside a ring, and the usual eliminations, in which an atom or group moves through a ring of up to six to another that then leaves. It sought the saddles of up to six with low products. DFT followed the loss of each ligand from a metal, and what the potential found likeliest of the rest. Retro-ene steps, those that break two bonds of a ring, and most within one alkyl group weren't searched.", "structures": "The lowest few forms of each low spin, and the saddles, were relaxed in PBE0-D3(BJ), which also gave the harmonic vibrations. That used x2c-TZVPPall on C and H, and the energies' basis on other atoms.", "energies": "Single points on those structures, each with a search for lower electronic states, in x2c-TZVPPall (quadruple zeta from K on) with added diffuse functions, and with no counterpoise correction. Open shells are unrestricted, and so is a singlet where that lowers it. Each species has the spin that is lowest in ωB97M-V, which is the main method, and a saddle has the molecule's. ωB97M(2) is a double hybrid, which can fail badly for a partly filled d shell.", "CCSD(T)": "On restricted Hartree–Fock orbitals, in x2c-TZVPPall, plus MP2's change on going to x2c-QZVPPall with added diffuse functions. Hf to Hg instead have cc-pwCVTZ-PP and cc-pwCVQZ-PP, with core potentials. The valence is correlated, with any shells just under it. It isn't extrapolated to a complete basis.", "plane_waves": "Four functionals that are used on metals' surfaces are shown for comparison, and enter no rate. They are PAW single points on the same structures and spins, with 10 Å or more between periodic images, and cutoffs centred on 510 or 570 eV. RPBE has no dispersion, and optB88-vdW is close kin to rev-vdW-DF2, so their agreement shows little.", "thermal_terms": "An ideal gas of rigid rotors with unscaled harmonic vibrations, in one conformer. The entropy of modes under about 100 cm⁻¹ is damped by Grimme's formula. All the methods share these terms, and the spin–orbit shift.", "charges_and_bond_orders": "Intrinsic charges come from the DFT code's own form of intrinsic atomic orbitals, and bond orders are Wiberg–Mayer indices in similar orbitals.", "rates": "A channel with a saddle has transition-state theory's rate, with no tunnelling. One without is a rough ceiling, as no path was calculated: the equilibrium constant, times the rate at which its products would rejoin at every collision of hard spheres 5 Å across. That ceiling and kT/h cap every channel. A barrier to rejoining, a change of spin or the need to line up can make the real rate lower by powers of ten. Each is then slowed to 100 Pa of N2 by Lindemann and Hinshelwood's formula, with strong collisions and harmonic states. They're forward rates alone, and an error of 10 kJ/mol changes one 8-fold at 300 °C. The shared entropies' error can be tenfold too, and isn't in the spread."}, "check_against_measurements": "On 30 measured transition metals' bond enthalpies (nearly all to F, Cl or methyl, and none of them to Zr or Hf), ωB97M-V is off by a mean of 18 kJ/mol (4.8%), and passes the marks that were set beforehand. Those had too few cases like this molecule's fastest channel to check it. Against 5 measured rates of silanes' and aluminium alkyls' eliminations at high pressure, the rates were off by a mean factor of 18.1 in ωB97M-V, 19.8 in PBE0-D3(BJ) and 86.0 in r²SCAN-D4. As free-energy barriers, in ωB97M-V, 8 differences between them of over 0.2 eV (0.68 on average) were 29% off, and 100% had the right sign. So ωB97M-V missed our pass mark (tenfold, with differences under 50% off and 85% right in sign). No transition metal's rate was checked, nor the slowing at low pressure.", "searched": {"starts_of_the_molecule": 20, "channels_ranked_by_the_learned_potential": 2, "saddles_sought": 1, "saddles_that_it_found": 1}, "doubts": ["Some of these results are doubtful; see the notes after them."], "channels": [{"reaction": "RuO4 → RuO3 + O", "how": "a ligand leaves the metal", "products_less_the_molecule": {"enthalpy_at_298_K_kJ_per_mol": {"ωB97M-V": 323.3, "PBE0-D3(BJ)": 372.8, "r²SCAN-D4": 452.6, "ωB97M(2)": 395.5, "CCSD(T)": 370.9}, "agreement": "They agree on its sign, and span 129 kJ/mol, or 40% of ωB97M-V's.", "the_same_in_plane_waves": {"rev-vdW-DF2": 485.2, "r²SCAN+rVV10": 457.7, "optB88-vdW": 472.4, "RPBE": 449.6}, "spin–orbit_shift_within_those_kJ_per_mol (self-consistent two-component PBE0's)": -1.8, "PBE0-D3(BJ)_entropy_at_298_K_and_1_bar_J_per_mol_K": 162}, "spin": "Reaching the products' lowest spins needs a change of spin, whose crossing wasn't calculated.", "ceiling_on_the_forward_rate_at_300_°C": {"log10_per_s_in_100_Pa_of_N2": {"ωB97M-V": -14.3, "PBE0-D3(BJ)": -18.4, "r²SCAN-D4": -25.0, "ωB97M(2)": -20.3, "CCSD(T)": -18.3}, "in_ωB97M-V": {"at_high_pressure": {"log10_per_s": -11.0, "Arrhenius_energy_kJ_per_mol": 321, "log10_of_the_prefactor_per_s": 18.2}, "log10_of_the_share_of_10_Pa_of_this_reactant_that_this_step_alone_would_split_at_equilibrium": -8.5}}}, {"reaction": "RuO4 → RuO2 + O2", "how": "an elimination", "products_less_the_molecule": {"enthalpy_at_298_K_kJ_per_mol": {"ωB97M-V": 194.5, "PBE0-D3(BJ)": 264.9, "r²SCAN-D4": 399.5, "ωB97M(2)": 340.2, "CCSD(T)": 326.3}, "agreement": "They agree on its sign, and span 205 kJ/mol, or 105% of ωB97M-V's.", "the_same_in_plane_waves": {"rev-vdW-DF2": 419.9, "r²SCAN+rVV10": 405.6, "optB88-vdW": 416.1, "RPBE": 374.2}, "spin–orbit_shift_within_those_kJ_per_mol (self-consistent two-component PBE0's)": -1.7, "PBE0-D3(BJ)_entropy_at_298_K_and_1_bar_J_per_mol_K": 185}, "spin": "Reaching the products' lowest spins needs a change of spin, whose crossing wasn't calculated.", "saddle": "The learned potential found a saddle, but neither PBE0-D3(BJ) nor ωB97M-V gave one from it that joins these. It has no rate."}], "these_channels_together": {"conditions": "10 Pa of the vapour in 100 Pa of N2. In ωB97M-V at 300 °C the fastest is RuO4 → RuO3 + O, which has only a ceiling. It's for single molecules, with no oligomer counted.", "fastest_of_them_at_300_°C": "the same in every method", "log10_of_the_ceiling_on_the_forward_rate_per_s": {"100 °C": {"ωB97M-V": -29.3, "PBE0-D3(BJ)": -35.8, "r²SCAN-D4": -46.4, "ωB97M(2)": -38.8, "CCSD(T)": -35.6}, "200 °C": {"ωB97M-V": -20.2, "PBE0-D3(BJ)": -25.2, "r²SCAN-D4": -33.4, "ωB97M(2)": -27.5, "CCSD(T)": -25.0}, "300 °C": {"ωB97M-V": -14.3, "PBE0-D3(BJ)": -18.4, "r²SCAN-D4": -25.0, "ωB97M(2)": -20.3, "CCSD(T)": -18.3}, "400 °C": {"ωB97M-V": -10.3, "PBE0-D3(BJ)": -13.7, "r²SCAN-D4": -19.3, "ωB97M(2)": -15.3, "CCSD(T)": -13.6}}, "spread_across_methods_in_powers_of_ten": {"100 °C": 17.0, "200 °C": 13.2, "300 °C": 10.7, "400 °C": 9.0}, "°C_at_which_the_ceiling_on_the_forward_rate_reaches_0.01_per_s": {"ωB97M-V": "over 800", "PBE0-D3(BJ)": "over 800", "r²SCAN-D4": "over 800", "ωB97M(2)": "over 800", "CCSD(T)": "over 800"}, "°C_at_which_RuO4 → RuO3 + O_alone_would_split_1%_of_10_Pa_of_its_reactant_at_equilibrium": {"ωB97M-V": 755, "PBE0-D3(BJ)": "over 800", "r²SCAN-D4": "over 800", "ωB97M(2)": "over 800", "CCSD(T)": "over 800"}}, "species": [{"species": "RuO4", "spin_in_ωB97M-V": "singlet", "in_PBE0-D3(BJ)": {"ligands": [{"ligand": "O", "count": 4, "distances_Å": {"Ru–O": [1.666]}, "summed_bond_order": 1.36, "intrinsic_charge_e": -0.5}], "centre's_charge_e": {"intrinsic": 2.01, "Bader": 2.47}, "dipole_moment_D": 0.0, "highest_filled_level_eV": -10.47, "orbital_gap_eV": 5.45, "zero_point_energy_kJ_per_mol": 35.1, "entropy_at_298_K_J_per_mol_K": 285, "atoms_Å": "Ru 0.000 0.000 0.000; O 1.624 -0.050 0.365; O -0.808 -1.147 0.898; O -0.215 -0.313 -1.622; O -0.603 1.511 0.359"}}, {"species": "RuO3", "spin_in_ωB97M-V": "singlet", "spins_relaxed_in_DFT": ["singlet", "triplet"], "in_PBE0-D3(BJ)": {"ligands": [{"ligand": "O", "count": 3, "distances_Å": {"Ru–O": [1.664]}, "summed_bond_order": 1.56, "intrinsic_charge_e": -0.51}], "centre's_charge_e": {"intrinsic": 1.52, "Bader": 1.92}, "atoms_Å": "Ru 0.000 0.000 0.000; O -0.812 1.383 0.441; O -0.576 -0.942 -1.244; O 1.388 -0.441 0.804"}}, {"species": "O", "spin_in_ωB97M-V": "triplet", "other_low_spins'_electronic_energies_over_it_kJ_per_mol": {"broken-symmetry singlet": {"ωB97M-V": 85.8, "PBE0-D3(BJ)": 72.3, "r²SCAN-D4": 61.5, "ωB97M(2)": 87.5}}}, {"species": "RuO2", "spin_in_ωB97M-V": "singlet", "spins_relaxed_in_DFT": ["singlet", "triplet", "quintet"], "other_low_spins'_electronic_energies_over_it_kJ_per_mol": {"triplet": {"ωB97M-V": 63.1, "PBE0-D3(BJ)": 38.4, "r²SCAN-D4": 14.4, "ωB97M(2)": 51.3}}, "in_PBE0-D3(BJ)": {"ligands": [{"ligand": "O", "count": 2, "distances_Å": {"Ru–O": [1.661]}, "summed_bond_order": 1.64, "intrinsic_charge_e": -0.6}], "centre's_charge_e": {"intrinsic": 1.21, "Bader": 1.55}, "atoms_Å": "Ru 0.000 0.000 0.000; O 1.014 0.864 0.992; O -1.330 -0.145 -0.984"}}, {"species": "O2", "spin_in_ωB97M-V": "triplet", "in_PBE0-D3(BJ)": {"bond_lengths_Å": {"O–O": [1.19]}, "atoms_Å": "O 0.000 0.000 0.000; O -1.180 0.009 -0.171"}}], "relaxed_again_in_plane_waves": {"method": "From the same search, relaxed in rev-vdW-DF2 with the spin held, and with vibrations by finite differences. Its entropy is harmonic, at 1 bar, with softer modes raised to 50 cm⁻¹.", "species": [{"species": "RuO4", "in_rev-vdW-DF2": {"spin": "singlet", "entropy_at_298_K_J_per_mol_K": 288, "wavenumbers_cm⁻¹_(imaginary_as_negative)": "323 323 348 348 348 926 950 950 950"}}]}, "notes_on_the_results": {"doubts": ["The total lacks RuO4 → RuO2 + O2, which has no rate but may be faster.", "The fastest channel, RuO4 → RuO3 + O, needs a change of spin, so its real rate may be lower by many powers of ten.", "ωB97M-V's energy of RuO4 → RuO3 + O is 48 kJ/mol below CCSD(T)'s 379 (both electronic), so the main value is unsure.", "ωB97M-V's energy of RuO4 → RuO2 + O2 is 132 kJ/mol below CCSD(T)'s 334 (both electronic), so the main value is unsure.", "The DFT code warned of RuO2 in r²SCAN-D4 (unstable start), so that method's value is less sure.", "The DFT code warned of O2 in CCSD(T) (reference not lowest), so that method's value is less sure."]}, "run_times": ["search over shapes, conformers and spins, with the learned potential OrbMol-v2, 4 runs (2 to 5 atoms): 9 to 27 s each on 4 vCPUs (AMD EPYC, Intel Xeon).", "rev-vdW-DF2 relaxations and vibrations in plane waves, in the DFT code (5 atoms): 352 s on 8 vCPUs (AMD EPYC).", "single points in four functionals in plane waves, in the DFT code, 7 runs (1 to 5 atoms): 53 to 509 s each on 8 vCPUs (AMD EPYC).", "PBE0-D3(BJ) relaxations and vibrations, in the DFT code, 5 runs (1 to 5 atoms): 7 to 743 s each on 4 vCPUs (AMD EPYC).", "single points in four functionals, with PBE0's charges and bond orders, in the DFT code, 7 runs (1 to 5 atoms): 4 to 93 s each on 4 vCPUs (AMD EPYC).", "survey of the ways to fall apart, with the learned potential OrbMol-v2 (5 atoms): 17 s on 4 vCPUs (Intel Xeon).", "PBE0 single points without and with spin–orbit coupling, in the DFT code, 5 runs (1 to 5 atoms): 4 to 21 s each on 4 vCPUs (AMD EPYC).", "CCSD(T) in a triple-zeta basis, and MP2 in a quadruple-zeta one, in the DFT code, 2 runs (4 to 5 atoms): 35 to 69 s each on 8 vCPUs (AMD EPYC).", "CCSD(T) in a triple-zeta basis, and MP2 in a quadruple-zeta one, in the DFT code, 4 runs (1 to 3 atoms): 3 to 12 s each on 4 vCPUs (AMD EPYC, Intel Xeon).", "search for a saddle point, with the learned potential OrbMol-v2 (5 atoms): 39 s on 4 vCPUs (Intel Xeon).", "PBE0-D3(BJ) saddle search and vibrations, in the DFT code (5 atoms): 19 s on 4 vCPUs (AMD EPYC).", "ωB97M-V saddle search, relaxations and vibrations, in the DFT code (5 atoms): 20 s on 4 vCPUs (AMD EPYC)."]}